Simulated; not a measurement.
{"formula": "Sr2CrSbO6", "space_group": "P2_1/c", "property": "refractive index and optical absorption", "method": {"name": "r²SCAN+U by independent particles, moved to HSE06's gap, without excitons, local fields, phonons or spin–orbit coupling", "program": "dft", "known_error": "We have no test on magnets, and in our tests on 54 other crystals with direct gaps over 1.2 eV, it missed the refractive index measured below the gap by 3% on average."}, "notes": ["In a magnet one shift for all transitions is crude, and those within an ion's own shell, which colour many such crystals, are missing. Its magnetic order, with its orbitals, has less symmetry than the given structure, and so adds to any difference between polarisations. Domains, or warmth, would average that part out. If p, d or f levels of Sb form a band edge, spin–orbit coupling mixes them, which can brighten a weak or forbidden transition, though not one that parity forbids, and can shrink the spread between polarisations.", "The onsets share the error of HSE06's gap. In our tests on 44 magnetic insulators of 3d metals, HSE06 missed the measured gap, mostly an edge of absorption, by 0.7 eV on average, and was usually too wide.", "The remaining notes are on the crystal's structure and ground state.", "In our tests on oxides, the gap in r²SCAN with a U missed measured ones by 0.5 eV on average, and was about as often too wide as too narrow.", "r²SCAN+U can choose the wrong magnetic order, or give one to a crystal that really has none."], "caution": "The crystal's structure or ground state is in some doubt; see the notes after the results.", "structure": {"cell": {"a": 5.603, "b": 5.566, "c": 9.648, "beta": 125.49}, "sites": [["Sr", "4e", 0.2474, 0.0057, 0.7497], ["Cr", "2a", 0, 0, 0], ["Sb", "2d", 0.5, 0, 0.5], ["O", "4e", 0.2167, 0.2401, 0.4737], ["O", "4e", 0.2342, 0.7422, 0.4738], ["O", "4e", 0.3016, 0.0017, 0.2514]], "relaxed_in": "r²SCAN+U (U = 1 eV on Cr)", "starting_structure": "a calculated one from the Open Quantum Materials Database"}, "values": {"refractive_index_at_long_wavelengths": 1.97, "electronic_permittivity": 3.86, "refractive_index_at_589_nm": 2.0, "refractive_index_at_589_nm_by_polarisation": {"nearly perpendicular to the ac plane": 2.0, "perpendicular to the ab plane": 2.0, "at 6° from a": 2.01}, "birefringence_at_long_wavelengths": 0.012, "birefringence_at_589_nm": 0.012, "abbe_number": 36, "onset_of_direct_absorption_at_1_per_μm_eV": 3.91, "onset_above_band_gap_eV": 0.49, "onset_of_direct_absorption_at_10_per_μm_eV": 5.46, "direct_absorption_at_589_nm_per_μm": 0, "efficiency_of_an_ideal_solar_cell_0.5_μm_thick_by_direct_absorption_percent": 0.4}, "ground_state": {"method": "r²SCAN+U", "program": "dft", "energy_above_hull_meV_per_atom": 0, "magnetic_order": "antiferromagnetic"}, "notes_on_the_results": {"notes": ["Every transition is moved up by 1.32 eV, which makes the least direct gap 3.44 eV, as in HSE06. That is also its band gap, to within 0.02 eV.", "The transition across r²SCAN+U's least direct gap is forbidden or nearly so: its Kane energy 2|p|²/m is under 0.01 eV. The first transition at that point whose mean Kane energy is 1 eV or more lies 1.83 eV higher.", "Direct absorption that is under 1 per μm, but can still matter in a thick piece, begins at the least direct gap of 3.44 eV.", "Some polarisation reaches 1 per μm at 3.81 eV, and at 4.72 eV all of them do, a spread of 0.91 eV. The first polarisation lies at 45° from c and the last at 42° from b, 89° apart.", "Up to 10 eV, the mean ε₂, smoothed by 0.1 eV, has peaks of 3.3 at 6.0 eV and 4.4 at 7.5 eV.", "The remaining notes are on the crystal's structure and ground state.", "In its magnetic order, a distortion strains the crystal by up to 0.2% and shifts atoms by up to 0.05 Å, which is averaged out in the structure that is given."]}, "run_times": {"this_property": ["HSE06 single point (40 atoms, 16 k-points, spin-polarised): 44 s on 32 vCPUs (AMD EPYC).", "r²SCAN+U single point with independent-particle optics (40 atoms, 96 k-points, 340 bands, k·p interpolation between the k-points, spin-polarised): 4.4 min on 16 vCPUs (AMD EPYC).", "r²SCAN+U single point with independent-particle optics (40 atoms, 96 k-points, 1 k-point for the optics, 115 empty bands, spin-polarised): 2.0 min on 16 vCPUs (AMD EPYC).", "Together these used 2.1 vCPU-hours."]}}